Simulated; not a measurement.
{"formula": "FeTe2O5Br", "space_group": "P2_1/c", "property": "relaxed structure and ground state", "method": {"name": "PBE", "program": "dft", "in_general": "The crystal is relaxed with density functional theory in a plane-wave PAW code, using PBE, a GGA functional, with spin. DFT starts from a learned potential's guess (PET-MAD or PET-OMat) where that lies near the starting structure, and from the starting structure too where the guess goes far. A few collinear magnetic orders are tried wherever a moment survives, and the relaxation keeps the starting symmetry unless such an order lowers it. All this is at 0 K, for perfectly ordered crystals, without zero-point energy, spin–orbit coupling, a Hubbard U or long-range dispersion forces."}, "caution": "Some of these results are doubtful; see the notes after them.", "structure": {"cell": {"a": 13.648, "b": 6.693, "c": 14.733, "beta": 108.15}, "sites": [["Fe", "4e", 0.0613, 0.2044, 0.1462], ["Fe", "4e", 0.1174, 0.0046, 0.4756], ["Te", "4e", 0.111, 0.685, 0.2112], ["Te", "4e", 0.1927, 0.5192, 0.52], ["Te", "4e", 0.2769, 0.2169, 0.3596], ["Te", "4e", 0.3639, 0.0265, 0.6334], ["Br", "4e", 0.3815, 0.6254, 0.7769], ["Br", "4e", 0.4357, 0.7316, 0.0416], ["O", "4e", 0.0059, 0.2291, 0.2492], ["O", "4e", 0.0358, 0.5092, 0.1047], ["O", "4e", 0.0867, 0.7063, 0.4514], ["O", "4e", 0.0969, 0.5756, 0.6367], ["O", "4e", 0.1118, 0.2175, 0.0217], ["O", "4e", 0.1859, 0.0214, 0.3815], ["O", "4e", 0.2045, 0.2218, 0.7285], ["O", "4e", 0.2068, 0.0462, 0.8938], ["O", "4e", 0.2286, 0.5911, 0.089], ["O", "4e", 0.3385, 0.2338, 0.5445]], "relaxed_in": "PBE", "starting_structure": "a measured one from the Crystallography Open Database", "before_relaxation": {"space_group": "P2_1/c", "cell": {"a": 13.396, "b": 6.597, "c": 14.29, "beta": 108.12}, "sites": [["Fe", "4e", 0.0621, 0.2052, 0.1437], ["Fe", "4e", 0.1178, 0.0015, 0.4757], ["Te", "4e", 0.1083, 0.6904, 0.2137], ["Te", "4e", 0.197, 0.5167, 0.5191], ["Te", "4e", 0.2802, 0.2119, 0.3582], ["Te", "4e", 0.3624, 0.0342, 0.6384], ["Br", "4e", 0.3824, 0.6451, 0.7782], ["Br", "4e", 0.4348, 0.7174, 0.0434], ["O", "4e", 0.0119, 0.2437, 0.2538], ["O", "4e", 0.037, 0.5127, 0.1031], ["O", "4e", 0.089, 0.7015, 0.4479], ["O", "4e", 0.0973, 0.5774, 0.6362], ["O", "4e", 0.111, 0.2134, 0.0186], ["O", "4e", 0.1872, 0.0172, 0.3778], ["O", "4e", 0.2097, 0.2294, 0.7245], ["O", "4e", 0.2108, 0.0527, 0.8921], ["O", "4e", 0.2281, 0.5882, 0.0908], ["O", "4e", 0.3348, 0.2381, 0.545]]}}, "values": {"volume_Å3_per_atom": 17.76, "density_g_per_cm3": 4.89, "formation_energy_eV_per_atom": -0.956, "band_gap_eV": 1.02, "least_direct_gap_eV": 1.02, "magnetic_order": "antiferromagnetic", "net_spin_moment_μB_per_formula_unit": 0.0, "largest_atomic_spin_moment_μB": 3.64}, "measured": ["Measured at 291 K: a = 13.396 Å, b = 6.597 Å, c = 14.290 Å and β = 108.12° (Becker et al., Journal of the American Chemical Society, 2006; COD 4101394). The relaxed volume is 6.5% larger. In the measured cell, the relaxed fractional coordinates put every atom within 0.14 Å of its measured place."], "notes_on_the_results": {"notes": ["Relaxed FeTe₂O₅Br: space group P2_1/c, 72 atoms in the primitive cell, 17.76 Å³ per atom, 4.89 g/cm³", "Neighbours: Fe1 has 6 O at 1.90 to 2.15 Å [FeO₆ octahedron, uneven bonds, angles 76 to 108°]. Fe2 has 6 O (5 at 1.90 to 2.06 and 1 at 2.49 Å) [FeO₆ octahedron, uneven bonds, angles 73 to 106°]. Te1 has 3 O (1 at 1.88, 1 at 1.92 and 1 at 1.97 Å) [TeO₃ trigonal pyramid]. Te2 has 3 O (2 at 1.94 and 1 at 1.98 Å) [TeO₃ trigonal pyramid]. Te3 has 3 O (1 at 1.90, 1 at 1.92 and 1 at 2.00 Å) and 1 Br at 3.14 Å [TeO₃ trigonal pyramid]. Te4 has 2 O at 1.87 and 1.93 Å (97° apart) and 1 Br at 2.57 Å [TeO₂Br trigonal pyramid]. Br1 has 1 Te at 3.14 Å. Br2 has 1 Te at 2.57 Å. O1, O4, O6, O7 and O9 have 1 Te at 1.88 to 1.93 Å and 1 Fe at 1.90 to 2.01 Å (Te–O–Fe 124 to 145°). O2 has 1 Te at 1.97 Å and 3 Fe (1 at 2.06, 1 at 2.13 and 1 at 2.49 Å). O3 and O5 have 1 Te at 1.94 Å and 2 Fe at 1.99 to 2.15 Å. O8 has 2 Te at 1.98 and 2.00 Å (127° apart). O10 has 1 Te at 1.87 Å. The shortest Fe–Fe distance is 3.24 Å.", "The strongest bonds, judged by their lengths, form layers, and the shortest contact between those is Te–Br at 3.37 Å.", "Formation energy: −0.956 eV per atom, from ferromagnetic bcc Fe (space group Im-3m), trigonal Te (space group P3_121), solid Br₂ (space group Cmce) and O₂ molecules.", "Magnetism: antiferromagnetic, with no net moment. Spins are opposed in all of the Fe1–Fe2 pairs at 3.24 Å and in all at 3.45 Å. The moments within atomic spheres, whose radii are about 0.4 of each atom's shortest bond and so grow with it, are Fe1 ±3.63, Fe2 ±3.62, O1 ±0.15, O2 ±0.03, O3 ±0.03, O4 ±0.11, O5 ±0.04, O6 ±0.18, O7 ±0.10, O9 ±0.11 μB.", "This is the lowest state found from 54 collinear starts. On the structure relaxed from parallel spins, rougher runs with fewer k-points give the states these energies in meV per Fe, by the share of pairs that are opposed: this order (all of Fe1–Fe2 at 3.22 Å, half at 4.86 Å and none of Fe2–Fe2 at 10.25 Å), −56; all of Fe1–Fe2 at 3.22 Å, all at 4.86 Å and all of Fe2–Fe2 at 10.25 Å, −54; all of Fe1–Fe2 at 3.22 Å, all at 4.86 Å and none of Fe2–Fe2 at 10.25 Å, −54; parallel, 0. With each relaxed and with the full k-points, this state lies 61 meV per Fe below parallel spins. The list leaves out further states, from −50 up.", "This order shifts atoms by up to 0.01 Å, which is averaged out in the structure above.", "Band gap (PBE): 1.02 eV, direct. That is in the zone of the magnetic cell, which is twice as large as the crystal's primitive cell and folds its bands."]}, "run_times": {"this_calculation": ["The learned potential PET-OMat, first guess at the structure, which DFT may not use (72 atoms): 17 s on 4 vCPUs (AMD EPYC).", "PBE single point, 57 runs: from 16 s (72 atoms, 12 k-points, light settings) to 2.1 min (144 atoms, 6 k-points, spin-polarised, light settings) on 16 vCPUs, summing to 49 min.", "PBE relaxation, 6 runs (spin-polarised): from 1.9 min (72 atoms, 18 k-points, 10 steps) to 8.3 min (144 atoms, 6 k-points, 10 steps) on 16 vCPUs, summing to 29 min.", "PBE single point with band energies, 2 runs (144 atoms, 24 k-points, spin-polarised): 22 min (bands at 67 k-points) and 34 min (bands at 42 k-points) on 16 vCPUs.", "Together these used 35 vCPU-hours."]}}